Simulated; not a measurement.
{"formula": "Y2Pt", "space_group": "Pnma", "property": "surface energy and work function", "of": {"face": "(0 0 1)", "termination": "Y, with Pt at 0.65 Å beneath it as cut"}, "method": {"name": "r²SCAN on a slab", "program": "dft", "known_error": "In our r²SCAN tests, work functions were 0.2 eV too low on average and up to 0.7 (37 faces of 16 crystals), and five elements' mean surface energies within 21% of measurement; compounds' are untested."}, "notes": ["The surface stress is rough: in our test on one face of a metal, it went from 0.8 to 1.9 N/m with the mesh and the thickness.", "The cut breaks 11.6 Y–Y (3.44 Å) and 5.8 Y–Pt (2.95 Å) bonds per nm², for the two new faces together.", "The slab is bare and stoichiometric. A learned potential (PET-OMat) chose its cut and starting positions, from which r²SCAN relaxed it. A reconstruction may have been missed, and no other thickness was tried.", "The values leave out spin–orbit coupling."], "values": {"surface_energy_J_per_m2": 1.03, "work_function_eV": 2.81, "tensile_surface_stress_averaged_over_directions_N_per_m": 1.0, "outer_atoms_move_out_from_slab_middle_A": {"Y": -0.01}}, "structure": {"cell": {"a": 7.151, "b": 4.802, "c": 8.8}, "sites": [["Y", "4c", 0.0085, 0.25, 0.166], ["Y", "4c", 0.1428, 0.25, 0.5826], ["Pt", "4c", 0.2412, 0.25, 0.9083]], "relaxed_in": "r²SCAN", "starting_structure": "a calculated one from the Materials Project", "slab": {"atoms": 24, "thickness_A": 17.6, "surface_cell": {"a": 4.8, "b": 7.15, "gamma": 90.0}}}, "ground_state": {"method": "r²SCAN", "program": "dft", "energy_above_hull_meV_per_atom": 0, "magnetic_order": "none"}, "run_times": {"this_property": ["The learned potential PET-OMat, first guess at the structure, which DFT may not use (12 atoms): 7 s on 4 vCPUs (AMD EPYC).", "The learned potential PET-OMat, screening and relaxations of candidate slabs, 3 runs (at most 112 atoms): from 34 s (1 face) to 3.2 min (13 faces) on 16 vCPUs, summing to 4.8 min.", "r²SCAN relaxation in a fixed cell, 5 runs (cell with vacuum): from 36 s (24 atoms, 40 k-points, 5 steps) to 3.3 min (48 atoms, 20 k-points, 6 steps) on 16 vCPUs, summing to 8.9 min.", "r²SCAN single point, 9 runs: from 20 s (12 atoms, 784 k-points) to 2.5 min (48 atoms, 42 k-points, cell with vacuum) on 16 vCPUs (AMD EPYC), summing to 9.2 min.", "Together these used 6.1 vCPU-hours.", "These runs were for 5 cuts of its faces together."]}}